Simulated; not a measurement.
{"material": "MoNi₃ on 3C-SiC(110)", "family": "contacts to silicon carbide", "design": {"semiconductor": "3C-SiC", "face": "(110)", "contact": "MoNi3"}, "name": "MoNi₃ on 3C-SiC(110)", "semiconductor": "3C-SiC", "semiconductor_face": "(110)", "contact": "MoNi3", "contact_structure": "relaxed from COD 1522820", "contact_space_group": "Pmmn", "spin": "none, so any magnetic order is left out", "terminating_element": null, "segregated_element": null, "method": "Periodic cells of alternating semiconductor and contact, each with two interfaces and its own orientation of the contact, which takes the strain. The learned potential PET-MAD chose each cell's endings and arrangement. Our DFT code then relaxed all but the semiconductor's middle in r²SCAN (PAW, 480 eV). A barrier joins r²SCAN's Fermi level to the bulk's HSE06 band edges through the electrostatic potential in that middle, with spin–orbit coupling in the valence edge. It and the interface energy are means of the cell's two interfaces. The interface energy is against the bulk semiconductor and the strained contact, whose strain energy is the learned potential's, at the chemical potentials given, which are in the middle of any range that is left free, and against the pure element for any added atoms. That with no reservoir has each cell at the potentials that favour it least, of those that the two crystals allow. A relaxation has settled once its forces are under 0.12 eV/Å and the next step promises under 0.03 eV, or once they are under 0.35 eV/Å and two steps have gained under 0.03 eV.", "check_against_measurements": {"summary": "This method failed its comparison with measurements on such contacts. Against 8 published barriers of cleanly laid or reacted contacts on bare 6H-SiC, it was 0.39 eV off (root mean square), and 0.18 eV too high on average. Seven more, on oxygen-covered 3C-SiC, were 0.71 eV too low. Over all 15, the difference between two contacts was 0.51 eV off, which is worse than the 0.41 eV of predicting none, and had the right sign in only 12 of 23 pairs that differ by 0.2 eV or more. Most compounds, and interface energies, are unchecked. The calculated gaps are 0.11 to 0.14 eV under the measured ones in Hara's thesis (Kyoto University). So these values are this method's, and aren't known to be a real contact's.", "properties": {}}, "notes": ["every interface is clean and at 0 K; the search lets the outer 3 to 4 Å of each crystal mix, which for a reactive metal can take up most or all of the contact, as that may be only 11 Å thick", "the search is short and can miss the lowest arrangement, and the barriers have no image lowering or band bending", "the k-mesh is shifted to leave out the zone's centre, so states at a band's very edge aren't sampled; a negative barrier means that the Fermi level lies in the band, and its size is rough", "VASP supplied the band edges' small steps from the k-mesh to the true extrema, and the spin–orbit shift"], "electron_barrier_eV": 0.54, "hole_barrier_eV": 1.68, "hse06_band_gap_eV": 2.22, "interface_energy_J_per_m2": 1.93, "interface_energy_with_no_reservoir_J_per_m2": 2.2, "values_are": "means over the cells", "cells_without_a_result": 0, "barrier_standard_error_eV": 0.19, "barrier_standard_error_is": "from the 0.27 eV by which such a contact's cells usually scatter", "chemical_potentials_against_the_elements_eV": {"Si": -0.36, "C": -0.36, "Mo": -0.11, "Ni": -0.04}, "cells": [{"contact_face": "(010)", "contact_strains_percent": [2.0, -5.7], "area_angstrom2": 53.6, "formula": "C47Mo18Ni61Si52", "electron_barrier_eV": 0.6, "hole_barrier_eV": 1.63, "interface_energy_J_per_m2": 1.73, "rough_electron_barriers_at_the_semiconductors_upper_and_lower_faces_from_the_field_in_its_middle_eV": [0.37, 0.82], "k_mesh": [6, 4, 1], "largest_force_eV_per_angstrom": 0.073, "relaxation_settled": true, "thickest_mixed_layer_angstrom": 0.0, "contact_atoms": 79, "contact_atoms_over_3.6_angstrom_from_the_semiconductors": 54, "structure_from_the_learned_potential": {"lattice_angstrom": [[-6.157, 0.0, 0.0], [-3.079, -8.707, 0.0], [0.005, 2.284, 36.395]], "species": ["Ni", "Ni", "Ni", "Ni", "Ni", "Ni", "Mo", "Ni", "Ni", "Mo", "Mo", "Ni", "Ni", "Ni", "Ni", "Ni", "Ni", "Ni", "Si", "Si", "Si", "Si", "Si", "Si", "Si", "C", "C", "Si", "C", "C", "C", "C", "C", "Si", "Si", "Si", "C", "Si", "Si", "C", "Si", "C", "Si", "C", "Si", "C", "Si", "C", "Si", "C", "Si", "C", "Si", "C", "Si", "C", "Si", "C", "Si", "C", "Si", "C", "Si", "C", "Si", "C", "Si", "C", "Si", "C", "Si", "C", "Si", "C", "Si", "C", "Si", "C", "Si", "C", "Si", "C", "Si", "C", "Si", "C", "Si", "C", "Si", "C", "Si", "C", "Si", "C", "Si", "C", "Si", "C", "Si", "C", "Si", "C", "Si", "C", "Si", "C", "C", "Si", "C", "Si", "Si", "C", "C", "Si", "C", "Si", "Si", "Ni", "Ni", "Ni", "Ni", "Ni", "Ni", "Ni", "Ni", "Mo", "Mo", "Ni", "Ni", "Mo", "Ni", "Ni", "Ni", "Ni", "Ni", "Ni", "Ni", "Ni", "Ni", "Mo", "Mo", "Mo", "Ni", "Ni", "Ni", "Ni", "Ni", "Ni", "Mo", "Mo", "Mo", "Ni", "Ni", "Ni", "Ni", "Ni", "Ni", "Ni", "Ni", "Ni", "Ni", "Ni", "Ni", "Mo", "Mo", "Mo", "Ni", "Ni", "Ni", "Ni", "Ni", "Ni", "Mo", "Mo", "Mo", "Ni", "Ni", "Ni"], "cartesian_positions_angstrom": [[-4.358, -0.82, -13.776], [-1.834, -1.325, -13.747], [-4.892, -4.206, -13.724], [-7.918, -7.09, -13.692], [-4.371, -6.581, -13.656], [-1.325, -3.751, -13.634], [-3.32, -8.534, -12.527], [-6.006, -2.285, -12.47], [-5.947, -8.066, -12.438], [-3.369, -2.876, -12.424], [-6.378, -5.623, -12.401], [-2.769, -5.382, -12.166], [-4.394, -0.906, -11.371], [-1.829, -1.234, -11.269], [-1.368, -3.536, -10.884], [-7.763, -7.201, -10.698], [-4.54, -7.058, -10.649], [-4.984, -3.189, -10.542], [-3.24, -4.545, -10.098], [-6.05, -5.059, -10.061], [-6.166, -0.087, -10.044], [-6.115, -8.552, -9.938], [-1.534, -2.202, -8.659], [-4.603, -2.163, -8.544], [-7.723, -6.558, -8.456], [-3.061, -1.055, -8.465], [-6.161, -1.088, -8.464], [-4.613, -6.557, -8.409], [-3.092, -5.446, -8.425], [-6.17, -5.53, -8.301], [-1.54, -3.245, -7.0], [-4.614, -3.244, -6.96], [-7.711, -7.654, -6.922], [-3.075, -4.326, -6.933], [-0.003, -0.032, -6.912], [-6.16, -4.324, -6.918], [-4.608, -7.656, -6.9], [-6.155, -8.725, -6.911], [-7.697, -6.527, -5.392], [-6.158, -1.104, -5.378], [-4.616, -6.523, -5.383], [-3.079, -1.096, -5.378], [-4.616, -2.18, -5.394], [-6.158, -5.431, -5.382], [-1.541, -2.181, -5.413], [-3.077, -5.43, -5.395], [-6.157, -4.354, -3.848], [-7.696, -7.619, -3.848], [-3.079, -4.354, -3.848], [-4.618, -7.619, -3.848], [-3.079, 0.0, -3.848], [-4.618, -3.265, -3.848], [0.0, 0.0, -3.848], [-1.539, -3.265, -3.848], [-4.618, -2.177, -2.309], [-6.157, -5.442, -2.309], [-1.539, -2.177, -2.309], [-3.079, -5.442, -2.309], [-4.618, -6.531, -2.309], [-3.079, -1.088, -2.309], [-7.696, -6.531, -2.309], [-6.157, -1.088, -2.309], [-3.079, 0.0, -0.77], [-4.618, -3.265, -0.77], [0.0, 0.0, -0.77], [-1.539, -3.265, -0.77], [-3.079, -4.354, -0.77], [-4.618, -7.619, -0.77], [-6.157, -4.354, -0.77], [-7.696, -7.619, -0.77], [-4.618, -6.531, 0.77], [-3.079, -1.088, 0.77], [-7.696, -6.531, 0.77], [-6.157, -1.088, 0.77], [-1.539, -2.177, 0.77], [-3.079, -5.442, 0.77], [-4.618, -2.177, 0.77], [-6.157, -5.442, 0.77], [-3.079, -4.354, 2.309], [-4.618, -7.619, 2.309], [-6.157, -4.354, 2.309], [-7.696, -7.619, 2.309], [0.0, 0.0, 2.309], [-1.539, -3.265, 2.309], [-3.079, 0.0, 2.309], [-4.618, -3.265, 2.309], [-1.539, -2.177, 3.848], [-3.079, -5.442, 3.848], [-4.618, -2.177, 3.848], [-6.157, -5.442, 3.848], [-7.696, -6.531, 3.848], [-6.157, -1.088, 3.848], [-4.618, -6.531, 3.848], [-3.079, -1.088, 3.848], [0.004, 0.006, 5.384], [-1.534, -3.271, 5.391], [-3.077, -0.005, 5.403], [-4.618, -3.28, 5.381], [-6.165, -4.359, 5.391], [-7.693, -7.617, 5.439], [-3.076, -4.349, 5.363], [-4.623, -7.622, 5.366], [-4.679, -6.53, 6.885], [-6.114, -1.099, 6.886], [-4.61, -2.18, 6.913], [-3.06, -1.134, 6.91], [-3.103, -5.445, 6.897], [-1.499, -2.177, 6.933], [-6.182, -5.438, 6.962], [-7.706, -6.537, 7.025], [-3.077, -4.181, 8.294], [-4.585, -7.72, 8.296], [-4.657, -3.215, 8.444], [-6.172, -4.319, 8.497], [-1.523, -3.191, 8.52], [-6.116, -0.127, 8.519], [-2.923, -0.343, 8.619], [-3.21, -6.423, 8.834], [-7.375, -7.532, 9.477], [-1.349, -1.624, 9.839], [-4.782, -1.792, 9.866], [-1.739, -4.808, 10.034], [-4.4, -4.302, 10.094], [-4.886, -7.7, 10.154], [-3.344, -0.414, 11.198], [-8.966, -8.657, 11.205], [-5.944, -5.821, 11.229], [-6.401, -3.331, 11.264], [-3.325, -6.215, 11.28], [-2.831, -2.847, 11.308], [-4.883, -1.898, 12.468], [-1.272, -1.396, 12.482], [-7.458, -7.231, 12.516], [-1.792, -4.824, 12.53], [-4.397, -4.329, 12.546], [-4.887, -7.727, 12.558], [-8.973, -8.715, 13.775], [-5.906, -5.809, 13.777], [-2.82, -2.902, 13.772], [-6.441, -3.367, 13.768], [-3.366, -0.481, 13.76], [-3.357, -6.288, 13.79], [-1.291, -1.406, 15.046], [-7.444, -7.218, 15.052], [-4.37, -4.309, 15.051], [-4.887, -1.918, 15.064], [-4.892, -7.723, 15.077], [-1.805, -4.816, 15.074], [-8.97, -8.652, 16.324], [-5.891, -5.747, 16.331], [-2.812, -2.845, 16.337], [-6.441, -3.325, 16.327], [-3.362, -0.428, 16.324], [-3.36, -6.228, 16.335], [-4.89, -1.92, 17.581], [-4.889, -7.725, 17.59], [-1.808, -4.822, 17.592], [-1.287, -1.41, 17.612], [-7.443, -7.214, 17.61], [-4.364, -4.309, 17.611], [-8.976, -8.711, 18.869], [-5.891, -5.803, 18.872], [-2.812, -2.907, 18.885], [-6.442, -3.385, 18.875], [-3.365, -0.488, 18.864], [-3.362, -6.286, 18.87], [-1.3, -1.417, 20.139], [-7.442, -7.223, 20.121], [-4.36, -4.311, 20.136], [-4.882, -1.926, 20.129], [-4.893, -7.73, 20.138], [-1.801, -4.821, 20.16], [-8.984, -8.682, 21.416], [-5.879, -5.745, 21.434], [-2.82, -2.867, 21.473], [-6.428, -3.317, 21.406], [-3.357, -0.452, 21.41], [-3.35, -6.228, 21.399]]}, "structure_relaxed_in_r2scan": {"lattice_angstrom": [[-6.157, 0.0, 0.0], [-3.079, -8.707, 0.0], [-0.001, 2.317, 36.38]], "species": ["Ni", "Ni", "Ni", "Ni", "Ni", "Ni", "Mo", "Ni", "Ni", "Mo", "Mo", "Ni", "Ni", "Ni", "Ni", "Ni", "Ni", "Ni", "Si", "Si", "Si", "Si", "Si", "Si", "Si", "C", "C", "Si", "C", "C", "C", "C", "C", "Si", "Si", "Si", "C", "Si", "Si", "C", "Si", "C", "Si", "C", "Si", "C", "Si", "C", "Si", "C", "Si", "C", "Si", "C", "Si", "C", "Si", "C", "Si", "C", "Si", "C", "Si", "C", "Si", "C", "Si", "C", "Si", "C", "Si", "C", "Si", "C", "Si", "C", "Si", "C", "Si", "C", "Si", "C", "Si", "C", "Si", "C", "Si", "C", "Si", "C", "Si", "C", "Si", "C", "Si", "C", "Si", "C", "Si", "C", "Si", "C", "Si", "C", "Si", "C", "C", "Si", "C", "Si", "Si", "C", "C", "Si", "C", "Si", "Si", "Ni", "Ni", "Ni", "Ni", "Ni", "Ni", "Ni", "Ni", "Mo", "Mo", "Ni", "Ni", "Mo", "Ni", "Ni", "Ni", "Ni", "Ni", "Ni", "Ni", "Ni", "Ni", "Mo", "Mo", "Mo", "Ni", "Ni", "Ni", "Ni", "Ni", "Ni", "Mo", "Mo", "Mo", "Ni", "Ni", "Ni", "Ni", "Ni", "Ni", "Ni", "Ni", "Ni", "Ni", "Ni", "Ni", "Mo", "Mo", "Mo", "Ni", "Ni", "Ni", "Ni", "Ni", "Ni", "Mo", "Mo", "Mo", "Ni", "Ni", "Ni"], "cartesian_positions_angstrom": [[-4.374, -0.832, -13.771], [-1.836, -1.337, -13.73], [-4.88, -4.228, -13.726], [-7.911, -7.098, -13.652], [-4.373, -6.613, -13.635], [-1.35, -3.767, -13.6], [-3.315, -8.551, -12.489], [-6.01, -2.296, -12.466], [-5.934, -8.105, -12.414], [-3.386, -2.866, -12.41], [-6.363, -5.63, -12.406], [-2.789, -5.404, -12.175], [-4.396, -0.918, -11.347], [-1.798, -1.288, -11.238], [-1.397, -3.622, -10.908], [-7.742, -7.209, -10.694], [-4.539, -6.984, -10.665], [-5.034, -3.172, -10.514], [-3.315, -4.601, -10.113], [-6.016, -5.108, -10.054], [-6.187, -0.044, -10.02], [-6.087, -8.56, -9.946], [-1.531, -2.187, -8.667], [-4.606, -2.138, -8.546], [-7.717, -6.556, -8.463], [-3.058, -1.05, -8.46], [-6.166, -1.065, -8.465], [-4.604, -6.563, -8.406], [-3.087, -5.441, -8.421], [-6.161, -5.54, -8.291], [-1.537, -3.24, -7.005], [-4.614, -3.234, -6.964], [-7.71, -7.652, -6.92], [-3.074, -4.32, -6.936], [-0.002, -0.027, -6.9], [-6.159, -4.321, -6.922], [-4.606, -7.658, -6.89], [-6.154, -8.724, -6.901], [-7.698, -6.526, -5.398], [-6.156, -1.104, -5.374], [-4.616, -6.52, -5.386], [-3.079, -1.097, -5.373], [-4.616, -2.178, -5.395], [-6.158, -5.428, -5.383], [-1.54, -2.179, -5.417], [-3.076, -5.428, -5.395], [-6.157, -4.354, -3.848], [-7.696, -7.619, -3.848], [-3.079, -4.354, -3.848], [-4.618, -7.619, -3.848], [-3.079, 0.0, -3.848], [-4.618, -3.265, -3.848], [0.0, 0.0, -3.848], [-1.539, -3.265, -3.848], [-4.618, -2.177, -2.309], [-6.157, -5.442, -2.309], [-1.539, -2.177, -2.309], [-3.079, -5.442, -2.309], [-4.618, -6.531, -2.309], [-3.079, -1.088, -2.309], [-7.696, -6.531, -2.309], [-6.157, -1.088, -2.309], [-3.079, 0.0, -0.77], [-4.618, -3.265, -0.77], [0.0, 0.0, -0.77], [-1.539, -3.265, -0.77], [-3.079, -4.354, -0.77], [-4.618, -7.619, -0.77], [-6.157, -4.354, -0.77], [-7.696, -7.619, -0.77], [-4.618, -6.531, 0.77], [-3.079, -1.088, 0.77], [-7.696, -6.531, 0.77], [-6.157, -1.088, 0.77], [-1.539, -2.177, 0.77], [-3.079, -5.442, 0.77], [-4.618, -2.177, 0.77], [-6.157, -5.442, 0.77], [-3.079, -4.354, 2.309], [-4.618, -7.619, 2.309], [-6.157, -4.354, 2.309], [-7.696, -7.619, 2.309], [0.0, 0.0, 2.309], [-1.539, -3.265, 2.309], [-3.079, 0.0, 2.309], [-4.618, -3.265, 2.309], [-1.539, -2.177, 3.848], [-3.079, -5.442, 3.848], [-4.618, -2.177, 3.848], [-6.157, -5.442, 3.848], [-7.696, -6.531, 3.848], [-6.157, -1.088, 3.848], [-4.618, -6.531, 3.848], [-3.079, -1.088, 3.848], [0.001, 0.006, 5.389], [-1.537, -3.269, 5.393], [-3.08, -0.006, 5.406], [-4.622, -3.274, 5.38], [-6.166, -4.354, 5.386], [-7.697, -7.617, 5.436], [-3.081, -4.345, 5.361], [-4.625, -7.62, 5.362], [-4.692, -6.52, 6.866], [-6.128, -1.095, 6.898], [-4.618, -2.18, 6.918], [-3.062, -1.135, 6.916], [-3.11, -5.437, 6.89], [-1.506, -2.183, 6.943], [-6.186, -5.426, 6.949], [-7.702, -6.532, 7.014], [-3.089, -4.175, 8.296], [-4.594, -7.686, 8.272], [-4.66, -3.214, 8.444], [-6.168, -4.345, 8.51], [-1.523, -3.198, 8.536], [-6.167, -0.147, 8.547], [-2.907, -0.373, 8.634], [-3.153, -6.447, 8.785], [-7.351, -7.544, 9.436], [-1.348, -1.624, 9.853], [-4.772, -1.818, 9.884], [-1.722, -4.781, 10.013], [-4.414, -4.33, 10.093], [-4.87, -7.688, 10.121], [-3.325, -0.388, 11.192], [-8.947, -8.66, 11.208], [-5.968, -5.845, 11.224], [-6.373, -3.32, 11.261], [-3.293, -6.216, 11.264], [-2.838, -2.859, 11.302], [-4.856, -1.894, 12.456], [-1.278, -1.409, 12.478], [-7.458, -7.239, 12.545], [-1.766, -4.82, 12.527], [-4.412, -4.352, 12.551], [-4.846, -7.718, 12.546], [-8.965, -8.748, 13.781], [-5.896, -5.84, 13.794], [-2.825, -2.932, 13.772], [-6.419, -3.357, 13.755], [-3.345, -0.473, 13.756], [-3.34, -6.278, 13.789], [-1.304, -1.417, 15.033], [-7.458, -7.229, 15.045], [-4.379, -4.323, 15.053], [-4.861, -1.92, 15.081], [-4.867, -7.72, 15.089], [-1.789, -4.808, 15.085], [-8.966, -8.669, 16.33], [-5.895, -5.762, 16.336], [-2.81, -2.858, 16.339], [-6.43, -3.307, 16.333], [-3.351, -0.413, 16.334], [-3.343, -6.214, 16.345], [-4.871, -1.918, 17.577], [-4.871, -7.723, 17.586], [-1.791, -4.818, 17.59], [-1.299, -1.416, 17.624], [-7.458, -7.22, 17.627], [-4.379, -4.314, 17.625], [-8.982, -8.736, 18.869], [-5.902, -5.819, 18.871], [-2.823, -2.926, 18.882], [-6.438, -3.37, 18.88], [-3.359, -0.476, 18.868], [-3.361, -6.275, 18.874], [-1.316, -1.417, 20.134], [-7.456, -7.232, 20.123], [-4.372, -4.311, 20.133], [-4.868, -1.912, 20.146], [-4.88, -7.717, 20.156], [-1.783, -4.816, 20.178], [-8.999, -8.68, 21.436], [-5.88, -5.739, 21.442], [-2.82, -2.873, 21.47], [-6.436, -3.293, 21.404], [-3.353, -0.42, 21.412], [-3.355, -6.202, 21.403]]}}, {"contact_face": "(110)", "contact_strains_percent": [-1.6, -5.4], "area_angstrom2": 53.6, "formula": "C53Mo16Ni46Si57", "electron_barrier_eV": 0.49, "hole_barrier_eV": 1.73, "interface_energy_J_per_m2": 2.14, "rough_electron_barriers_at_the_semiconductors_upper_and_lower_faces_from_the_field_in_its_middle_eV": [0.31, 0.67], "k_mesh": [4, 4, 1], "largest_force_eV_per_angstrom": 0.085, "relaxation_settled": true, "thickest_mixed_layer_angstrom": 0.0, "contact_atoms": 62, "contact_atoms_over_3.6_angstrom_from_the_semiconductors": 41, "structure_from_the_learned_potential": {"lattice_angstrom": [[6.157, 4.354, 0.0], [-6.157, 4.354, 0.0], [0.921, -1.751, 34.869]], "species": ["Ni", "Ni", "Ni", "Ni", "Mo", "Mo", "Mo", "Mo", "Ni", "Ni", "Ni", "Ni", "Ni", "Ni", "Si", "Si", "Si", "C", "Si", "Si", "Si", "Si", "Si", "C", "C", "C", "C", "Si", "C", "Si", "C", "C", "Si", "C", "Si", "Si", "Si", "C", "Si", "C", "Si", "C", "Si", "C", "Si", "C", "Si", "C", "Si", "C", "Si", "C", "Si", "C", "Si", "C", "Si", "C", "Si", "C", "Si", "C", "Si", "C", "Si", "C", "Si", "C", "Si", "C", "Si", "C", "Si", "C", "Si", "C", "Si", "C", "Si", "C", "Si", "C", "Si", "C", "Si", "C", "Si", "C", "Si", "C", "Si", "C", "Si", "C", "Si", "C", "Si", "C", "Si", "C", "Si", "Si", "Si", "Si", "C", "C", "C", "C", "C", "C", "C", "C", "Si", "Si", "Si", "Si", "Si", "Si", "Si", "Si", "C", "C", "C", "C", "Ni", "Ni", "Ni", "Ni", "Mo", "Mo", "Mo", "Mo", "Ni", "Ni", "Ni", "Ni", "Ni", "Ni", "Ni", "Ni", "Ni", "Ni", "Ni", "Ni", "Mo", "Mo", "Mo", "Mo", "Ni", "Ni", "Ni", "Ni", "Ni", "Ni", "Ni", "Ni", "Ni", "Ni", "Ni", "Ni", "Mo", "Mo", "Mo", "Mo", "Ni", "Ni", "Ni", "Ni", "Ni", "Ni", "Ni", "Ni"], "cartesian_positions_angstrom": [[0.979, 6.557, -13.526], [3.98, 3.571, -13.431], [0.971, 2.266, -13.413], [-2.171, 3.507, -13.385], [0.04, 0.189, -12.742], [-0.062, 4.47, -12.602], [3.086, 5.687, -12.463], [-2.934, 5.679, -12.445], [-0.682, 6.889, -11.858], [-4.126, 3.457, -11.783], [2.19, 3.498, -11.746], [-0.904, 2.179, -11.631], [1.337, 1.38, -10.722], [1.215, 5.604, -10.661], [-1.265, 5.401, -10.418], [0.364, 3.528, -10.249], [5.929, 4.184, -10.139], [4.534, 5.464, -10.069], [-3.286, 4.334, -9.972], [2.986, 4.465, -9.921], [1.523, 6.517, -8.544], [-1.561, 2.162, -8.507], [1.585, 2.102, -8.48], [-0.002, 7.651, -8.469], [-3.091, 3.271, -8.445], [3.074, 3.276, -8.442], [0.019, 3.171, -8.438], [-1.528, 6.572, -8.399], [1.529, 5.447, -6.956], [0.01, 4.343, -6.96], [-1.551, 1.095, -6.938], [-1.536, 5.431, -6.92], [-0.002, 0.017, -6.933], [-4.6, 5.421, -6.915], [-3.074, 4.344, -6.908], [3.072, 4.365, -6.909], [1.533, 6.529, -5.399], [0.001, 3.268, -5.4], [-1.536, 6.532, -5.381], [-3.078, 3.257, -5.382], [-1.538, 2.176, -5.39], [3.078, 3.265, -5.384], [1.54, 2.18, -5.388], [-0.002, 7.624, -5.396], [-3.079, 4.354, -3.848], [1.539, 5.442, -3.848], [0.0, 0.0, -3.848], [-1.539, 5.442, -3.848], [0.0, 4.354, -3.848], [-1.539, 1.088, -3.848], [3.079, 4.354, -3.848], [1.539, 1.088, -3.848], [-1.539, 6.531, -2.309], [-3.079, 3.265, -2.309], [1.539, 2.177, -2.309], [0.0, 7.619, -2.309], [1.539, 6.531, -2.309], [0.0, 3.265, -2.309], [-1.539, 2.177, -2.309], [3.079, 3.265, -2.309], [-6.157, 4.354, -0.77], [-1.539, 5.442, -0.77], [3.079, 4.354, -0.77], [1.539, 1.088, -0.77], [-3.079, 4.354, -0.77], [1.539, 5.442, -0.77], [0.0, 4.354, -0.77], [-1.539, 1.088, -0.77], [1.539, 2.177, 0.77], [0.0, 7.619, 0.77], [-1.539, 2.177, 0.77], [3.079, 3.265, 0.77], [-1.539, 6.531, 0.77], [-3.079, 3.265, 0.77], [1.539, 6.531, 0.77], [0.0, 3.265, 0.77], [3.079, 4.354, 2.309], [1.539, 1.088, 2.309], [0.0, 4.354, 2.309], [-1.539, 1.088, 2.309], [-6.157, 4.354, 2.309], [-1.539, 5.442, 2.309], [-3.079, 4.354, 2.309], [1.539, 5.442, 2.309], [-1.539, 2.177, 3.848], [3.079, 3.265, 3.848], [1.539, 6.531, 3.848], [0.0, 3.265, 3.848], [1.539, 2.177, 3.848], [0.0, 7.619, 3.848], [-1.539, 6.531, 3.848], [-3.079, 3.265, 3.848], [0.002, 4.351, 5.39], [-1.541, 1.084, 5.381], [-3.08, 4.352, 5.394], [1.541, 5.441, 5.392], [3.077, 4.351, 5.395], [-4.617, 5.441, 5.391], [0.002, -0.002, 5.389], [-1.54, 5.437, 5.381], [-1.542, 6.528, 6.902], [-1.542, 2.175, 6.902], [1.544, 2.175, 6.929], [1.543, 6.528, 6.93], [-0.001, 7.613, 6.938], [-0.001, 3.258, 6.938], [-3.078, 3.265, 6.951], [3.079, 3.265, 6.952], [-1.539, 1.067, 8.434], [-1.54, 5.42, 8.434], [1.539, 5.425, 8.459], [1.539, 1.072, 8.459], [0.009, 0.008, 8.475], [0.009, 4.362, 8.475], [3.065, 4.334, 8.523], [-3.092, 4.333, 8.522], [-1.522, 6.622, 9.832], [-1.522, 2.268, 9.832], [1.465, 2.109, 10.038], [1.465, 6.463, 10.038], [0.002, 7.688, 10.035], [0.002, 3.334, 10.035], [-3.158, 3.218, 10.077], [2.999, 3.218, 10.077], [0.45, 0.454, 11.411], [0.45, 4.807, 11.411], [3.465, 6.152, 11.558], [-2.692, 6.152, 11.558], [-3.516, 4.013, 12.126], [2.641, 4.013, 12.127], [-0.387, 6.997, 12.174], [-0.387, 2.643, 12.174], [-1.391, 4.811, 13.066], [4.767, 4.811, 13.066], [1.665, 1.822, 13.108], [1.665, 6.175, 13.109], [-2.288, 2.651, 13.858], [-2.288, 7.005, 13.859], [-5.356, 4.016, 13.874], [0.8, 4.016, 13.875], [-3.2, 4.837, 14.735], [2.958, 4.836, 14.735], [-0.137, 6.167, 14.743], [-0.136, 1.812, 14.742], [2.049, 7.02, 15.571], [2.05, 2.666, 15.568], [-1.035, 3.98, 15.564], [5.127, 3.98, 15.566], [-1.942, 6.168, 16.413], [-1.941, 1.815, 16.411], [1.139, 4.834, 16.406], [-5.013, 4.831, 16.411], [0.241, 6.982, 17.25], [0.237, 2.623, 17.238], [3.314, 4.025, 17.245], [-2.845, 4.022, 17.255], [-0.668, 4.834, 18.08], [-0.658, 0.479, 18.078], [2.409, 6.172, 18.084], [2.402, 1.81, 18.093], [-1.568, 2.663, 18.907], [-1.587, 7.017, 18.909], [1.503, 3.979, 18.921], [-4.649, 3.986, 18.952], [0.59, 6.183, 19.752], [0.589, 1.819, 19.784], [3.678, 4.837, 19.748], [-2.481, 4.838, 19.781], [-3.337, 2.643, 20.622], [2.769, 2.642, 20.628], [-0.371, 8.401, 20.576], [-0.339, 4.036, 20.583]]}, "structure_relaxed_in_r2scan": {"lattice_angstrom": [[6.157, 4.354, 0.0], [-6.157, 4.354, 0.0], [0.957, -1.744, 34.882]], "species": ["Ni", "Ni", "Ni", "Ni", "Mo", "Mo", "Mo", "Mo", "Ni", "Ni", "Ni", "Ni", "Ni", "Ni", "Si", "Si", "Si", "C", "Si", "Si", "Si", "Si", "Si", "C", "C", "C", "C", "Si", "C", "Si", "C", "C", "Si", "C", "Si", "Si", "Si", "C", "Si", "C", "Si", "C", "Si", "C", "Si", "C", "Si", "C", "Si", "C", "Si", "C", "Si", "C", "Si", "C", "Si", "C", "Si", "C", "Si", "C", "Si", "C", "Si", "C", "Si", "C", "Si", "C", "Si", "C", "Si", "C", "Si", "C", "Si", "C", "Si", "C", "Si", "C", "Si", "C", "Si", "C", "Si", "C", "Si", "C", "Si", "C", "Si", "C", "Si", "C", "Si", "C", "Si", "C", "Si", "Si", "Si", "Si", "C", "C", "C", "C", "C", "C", "C", "C", "Si", "Si", "Si", "Si", "Si", "Si", "Si", "Si", "C", "C", "C", "C", "Ni", "Ni", "Ni", "Ni", "Mo", "Mo", "Mo", "Mo", "Ni", "Ni", "Ni", "Ni", "Ni", "Ni", "Ni", "Ni", "Ni", "Ni", "Ni", "Ni", "Mo", "Mo", "Mo", "Mo", "Ni", "Ni", "Ni", "Ni", "Ni", "Ni", "Ni", "Ni", "Ni", "Ni", "Ni", "Ni", "Mo", "Mo", "Mo", "Mo", "Ni", "Ni", "Ni", "Ni", "Ni", "Ni", "Ni", "Ni"], "cartesian_positions_angstrom": [[0.918, 6.566, -13.544], [3.96, 3.56, -13.421], [0.923, 2.268, -13.398], [-2.203, 3.502, -13.388], [0.012, 0.183, -12.753], [-0.09, 4.476, -12.604], [3.053, 5.698, -12.503], [-2.943, 5.679, -12.44], [-0.677, 6.883, -11.825], [-4.18, 3.438, -11.797], [2.17, 3.508, -11.755], [-0.905, 2.164, -11.629], [1.352, 1.377, -10.679], [1.23, 5.59, -10.635], [-1.258, 5.401, -10.398], [0.35, 3.526, -10.244], [5.95, 4.182, -10.13], [4.558, 5.456, -10.039], [-3.264, 4.28, -10.028], [3.007, 4.449, -9.927], [1.528, 6.505, -8.544], [-1.553, 2.165, -8.498], [1.572, 2.105, -8.48], [0.009, 7.648, -8.454], [-3.084, 3.277, -8.458], [3.08, 3.27, -8.445], [0.016, 3.186, -8.428], [-1.513, 6.577, -8.4], [1.537, 5.445, -6.946], [0.011, 4.352, -6.951], [-1.549, 1.094, -6.929], [-1.534, 5.438, -6.909], [0.006, 0.019, -6.93], [-4.597, 5.425, -6.912], [-3.071, 4.349, -6.916], [3.075, 4.362, -6.912], [1.536, 6.531, -5.402], [0.004, 3.267, -5.396], [-1.535, 6.535, -5.38], [-3.075, 3.26, -5.384], [-1.536, 2.179, -5.392], [3.08, 3.265, -5.38], [1.543, 2.179, -5.391], [-0.0, 7.625, -5.391], [-3.079, 4.354, -3.848], [1.539, 5.442, -3.848], [0.0, 0.0, -3.848], [-1.539, 5.442, -3.848], [0.0, 4.354, -3.848], [-1.539, 1.088, -3.848], [3.079, 4.354, -3.848], [1.539, 1.088, -3.848], [-1.539, 6.531, -2.309], [-3.079, 3.265, -2.309], [1.539, 2.177, -2.309], [0.0, 7.619, -2.309], [1.539, 6.531, -2.309], [0.0, 3.265, -2.309], [-1.539, 2.177, -2.309], [3.079, 3.265, -2.309], [-6.157, 4.354, -0.77], [-1.539, 5.442, -0.77], [3.079, 4.354, -0.77], [1.539, 1.088, -0.77], [-3.079, 4.354, -0.77], [1.539, 5.442, -0.77], [0.0, 4.354, -0.77], [-1.539, 1.088, -0.77], [1.539, 2.177, 0.77], [0.0, 7.619, 0.77], [-1.539, 2.177, 0.77], [3.079, 3.265, 0.77], [-1.539, 6.531, 0.77], [-3.079, 3.265, 0.77], [1.539, 6.531, 0.77], [0.0, 3.265, 0.77], [3.079, 4.354, 2.309], [1.539, 1.088, 2.309], [0.0, 4.354, 2.309], [-1.539, 1.088, 2.309], [-6.157, 4.354, 2.309], [-1.539, 5.442, 2.309], [-3.079, 4.354, 2.309], [1.539, 5.442, 2.309], [-1.539, 2.177, 3.848], [3.079, 3.265, 3.848], [1.539, 6.531, 3.848], [0.0, 3.265, 3.848], [1.539, 2.177, 3.848], [0.0, 7.619, 3.848], [-1.539, 6.531, 3.848], [-3.079, 3.265, 3.848], [0.006, 4.35, 5.391], [-1.535, 1.084, 5.381], [-3.076, 4.352, 5.395], [1.544, 5.442, 5.388], [3.081, 4.352, 5.395], [-4.614, 5.442, 5.388], [0.007, -0.004, 5.391], [-1.536, 5.438, 5.381], [-1.535, 6.528, 6.907], [-1.535, 2.174, 6.907], [1.554, 2.173, 6.929], [1.554, 6.527, 6.929], [0.008, 7.611, 6.937], [0.008, 3.257, 6.937], [-3.068, 3.266, 6.948], [3.089, 3.266, 6.947], [-1.529, 1.069, 8.438], [-1.529, 5.423, 8.438], [1.552, 5.424, 8.451], [1.552, 1.071, 8.452], [0.019, 0.007, 8.479], [0.019, 4.361, 8.479], [3.071, 4.332, 8.522], [-3.086, 4.332, 8.522], [-1.5, 6.617, 9.84], [-1.5, 2.264, 9.84], [1.476, 2.115, 10.032], [1.477, 6.469, 10.031], [0.018, 7.689, 10.035], [0.018, 3.337, 10.034], [-3.143, 3.232, 10.076], [3.014, 3.232, 10.076], [0.441, 0.463, 11.388], [0.44, 4.819, 11.388], [3.442, 6.161, 11.538], [-2.715, 6.161, 11.538], [-3.53, 4.008, 12.143], [2.626, 4.01, 12.142], [-0.41, 7.003, 12.173], [-0.406, 2.646, 12.168], [-1.418, 4.816, 13.054], [4.738, 4.817, 13.054], [1.64, 1.829, 13.095], [1.638, 6.183, 13.095], [-2.317, 2.64, 13.852], [-2.32, 6.995, 13.848], [-5.39, 4.041, 13.861], [0.766, 4.039, 13.86], [-3.219, 4.834, 14.73], [2.935, 4.833, 14.732], [-0.157, 6.184, 14.743], [-0.153, 1.83, 14.742], [2.033, 7.026, 15.572], [2.034, 2.671, 15.574], [-1.048, 3.993, 15.573], [5.112, 3.993, 15.573], [-1.957, 6.19, 16.418], [-1.958, 1.833, 16.415], [1.124, 4.834, 16.413], [-5.027, 4.83, 16.418], [0.232, 6.978, 17.259], [0.228, 2.614, 17.244], [3.308, 4.043, 17.252], [-2.854, 4.044, 17.255], [-0.674, 4.832, 18.081], [-0.658, 0.475, 18.081], [2.406, 6.189, 18.089], [2.403, 1.829, 18.095], [-1.577, 2.665, 18.905], [-1.596, 7.017, 18.922], [1.495, 3.988, 18.92], [-4.654, 4.001, 18.956], [0.583, 6.198, 19.756], [0.579, 1.838, 19.804], [3.672, 4.83, 19.764], [-2.487, 4.838, 19.802], [-3.325, 2.653, 20.632], [2.774, 2.637, 20.64], [-0.354, 8.419, 20.584], [-0.338, 4.046, 20.582]]}}], "notes_on_the_results": {"notes": ["the search could add or remove atoms at the chemical potentials given, as if from a reservoir, and the interface energy includes what that gained; had the two crystals been their only source, with pure elements left over, the same cells would give 2.20 J/m², or less if those elements reacted in turn"]}, "run_times": ["structure search with the learned potential PET-MAD, 2 runs (172 to 178 atoms): 976 to 1,002 s each on 16 vCPUs (AMD EPYC).", "r²SCAN relaxation in our DFT code, 2 runs (172 to 178 atoms): 148 to 279 s each on 16 vCPUs (Intel Xeon).", "r²SCAN single point in our DFT code (178 atoms): 3,524 s on 16 vCPUs (Intel Xeon).", "r²SCAN single point in our DFT code (172 atoms): 464 s on 16 vCPUs (Intel Xeon)."]}